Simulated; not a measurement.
{"formula": "Ti6PdGe", "space_group": "Pm-3", "property": "magnetic ordering temperature, exchange couplings and magnons", "method": {"name": "r²SCAN linear response, with a classical Monte Carlo", "program": "The DFT code and UppASD 6.0.2"}, "notes": ["The spins are turned slightly, with all the electrons free to relax, and the energy is mapped on E = −Σ J e·e over pairs of unit vectors, so a positive J favours parallel spins.", "The model leaves out anisotropy, which can hold a collinear order against a small gain.", "The Curie–Weiss temperature is much rougher than an ordering temperature, and can have the wrong sign where couplings compete.", "A coupling's neighbours are the number of such pairs that an atom of its first site has, on average."], "caution": "Some of these results are doubtful; see the notes after them.", "values": {"curie_temperature_K": null, "mean_field_temperature_K": null, "curie_weiss_temperature_K": 3.5, "model_keeps_the_order": false, "magnon_bandwidth_meV": null, "mean_spins_with_what_they_induce_μB": {"Ti": 0.09}, "chief_couplings": [{"pair": "Ti–Ti", "distance_Å": 2.48, "neighbours": 1, "J_meV": 0.06}, {"pair": "Ti–Ti", "distance_Å": 2.56, "neighbours": 1, "J_meV": -0.19}, {"pair": "Ti–Ti", "distance_Å": 3.09, "neighbours": 8, "J_meV": 0.0}, {"pair": "Ti–Ti", "distance_Å": 4.69, "neighbours": 8, "J_meV": 0.05}, {"pair": "Ti–Ti", "distance_Å": 4.73, "neighbours": 8, "J_meV": 0.05}, {"pair": "Ti–Ti", "distance_Å": 5.04, "neighbours": 2, "J_meV": -0.31}, {"pair": "Ti–Ti", "distance_Å": 5.04, "neighbours": 4, "J_meV": 0.03}, {"pair": "Ti–Ti", "distance_Å": 5.62, "neighbours": 4, "J_meV": 0.03}, {"pair": "Ti–Ti", "distance_Å": 7.6, "neighbours": 1, "J_meV": 0.17}]}, "structure": {"cell": {"a": 5.038}, "sites": [["Ti", "6f", 0.2462, 0, 0.5], ["Pd", "1a", 0, 0, 0], ["Ge", "1b", 0.5, 0.5, 0.5]], "relaxed_in": "r²SCAN", "starting_structure": "a calculated one from the Alexandria database"}, "ground_state": {"method": "r²SCAN", "program": "dft", "energy_above_hull_meV_per_atom": 21, "magnetic_order": "ferromagnetic", "kind_of_order_is_decided_in_this_method": false}, "notes_on_the_results": {"notes": ["No d or f shell in it has a moment of over 0.25 μB, so the model takes the atoms with the largest moments for its spins. Such moments needn't act as rigid spins, so its temperatures may be far off.", "In this calculation it is a metal.", "All of one atom's couplings add up to: Ti +0.91 meV. The model fades them out between 12 and 24 Å, and each sum is of the faded ones, though the chief couplings are given whole. Couplings that aren't listed change these sums markedly.", "Cooled in UppASD, the model ends in a spiral or canted state, 0.24 meV per spin below this order. That gain is 34.3% of the cooled state's energy. In that state the Ti–Ti pairs at 2.56 Å that are parallel in this order have a mean cosine of −0.93, and the Ti–Ti pairs at 5.04 Å that are parallel in this order have a mean cosine of −0.18.", "In a classical Monte Carlo (UppASD) the cooled state orders at 3.4 K, against 5.4 K in mean field. Since that state isn't the collinear order that was calculated, neither of its temperatures is given as a value. Couplings from small turns may not hold so far from the calculated order, so they suggest only that turning some spins would lower it. Moments this small change their size as they turn, which the model leaves out, so the temperatures may be wrong by a factor of two or more.", "The response is on a k-mesh of 686 points, with a smearing of 0.1 eV.", "A metal's distant couplings converge slowly. In our test on 142 metals of up to 16 atoms, by the force theorem, a k-mesh 1.5 times as fine, with the couplings faded out by 36 Å, changed the mean-field temperature by a median 1%. It changed those stiffnesses and magnon speeds that we would give as values by a median 3%, and one in ten by over 14%, and it reversed the order's stability against small turns in 9 of the metals.", "The remaining notes are on the crystal's structure and ground state.", "The magnetic order is undecided, since the lowest states are too close to rank with confidence. DFT often gives a metal weak moments that the real one lacks, so this one's may not be real."]}, "run_times": {"this_property": ["r²SCAN single point (8 atoms, 108 k-points, spin-polarised, light settings): 7 s on 4 vCPUs (AMD EPYC).", "r²SCAN single point with exchange couplings (8 atoms, 686 k-points, spin-polarised): 33 min on 8 vCPUs (Intel Xeon).", "UppASD, classical Heisenberg Monte Carlo temperature scan with the model's ground state (6 spins and 8,154 couplings per cell, supercells of some thousands of spins): 5.1 min on 4 vCPUs (AMD EPYC).", "Together these used 4.7 vCPU-hours."]}}